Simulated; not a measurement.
{"formula": "FeAuI4", "space_group": "I-4", "property": "orbital make-up of the electronic states", "method": {"name": "r²SCAN+U+rVV10 (U = 2.5 eV on Fe), with Löwdin's projections of the states", "program": "our DFT code", "known_error": "In our tests on eleven compounds of Cr to Ni, VASP's U, which acts on other orbitals than our DFT code's, gave the d states 1 to 9 points more of the valence edge, in one made the lowest empty state another band's, and moved the d states' centre up by up to 0.4 eV and the anion's p down by up to 0.6 in the five where those were compared, while another choice of orbitals often changes a share by 10 to 60% of itself."}, "notes": ["Our DFT code projects the states on free atoms' orbitals, made orthogonal by Löwdin's method, and our own script averages over energy, so counts and shares are approximate.", "A shell's centre is the mean energy of the middle 80% of its filled states, over all its element's atoms, and its marks are the means around their 10% and 90% points. Its count includes its share of the bonds, so a formally empty shell has one too.", "Energies are from the valence-band top, and states are counted down to −12 eV, or −17 for I 5p. A shell may have gaps between its marks, so its centre is a mean and needn't be a level. Weight in a distant band can pull a mark far out, and the centre too.", "The U lowers the filled states of the shell that it acts on and raises the empty ones, so these figures depend on its size.", "The shares of the highest filled and the lowest empty state are means over any states that are degenerate with them. Those within 0.3 eV can differ, since a flatter band nearby can outweigh that state.", "The rest of the states lies in shells that aren't named, such as most elements' outer s, or in no orbital, as between the atoms. Most metals' empty p shells aren't projected on, so their neighbours' counts and shares take in part of that weight.", "These states are calculated without spin–orbit coupling, which would split Au 5d and I 5p.", "The remaining notes are on the crystal's structure and ground state.", "In our tests on five chlorides and bromides, the gap in r²SCAN with a U was up to 1.5 eV too narrow.", "With spin–orbit coupling a gap in r²SCAN+U+rVV10 is usually too narrow, so it needn't be nearer the real one than the gap without.", "r²SCAN+U+rVV10 can choose the wrong magnetic order, or give one to a crystal that really has none."], "values": {"filled_shells": {"Fe 3d": {"electrons_per_atom": 6.1, "centre_eV": -5.64, "lower_mark_eV": -6.4, "upper_mark_eV": -1.4}, "Au 5d": {"electrons_per_atom": 9.8, "centre_eV": -2.6, "lower_mark_eV": -3.8, "upper_mark_eV": -0.5}, "I 5p": {"electrons_per_atom": 5.3, "centre_eV": -2.15, "lower_mark_eV": -4.1, "upper_mark_eV": -0.4}}, "shares_within_0.3_eV_of_the_valence_band_top_percent": {"I 5p": 70, "Au 5d": 23, "Fe 3d": 5, "the rest": 2}, "shares_within_0.3_eV_of_the_conduction_band_bottom_percent": {"Fe 3d": 66, "I 5p": 28, "Au 5d": 2, "the rest": 4}, "shares_of_the_highest_filled_state_percent": {"I 5p": 75, "Au 5d": 21, "Fe 3d": 1, "the rest": 2}, "shares_of_the_lowest_empty_state_percent": {"Fe 3d": 67, "I 5p": 27, "Au 5d": 1, "the rest": 4}}, "structure": {"cell": {"a": 6.129, "c": 11.67}, "sites": [["Fe", "2a", 0, 0, 0], ["Au", "2c", 0, 0.5, 0.25], ["I", "8g", 0.2287, 0.2643, 0.8784]], "relaxed_in": "r²SCAN+U+rVV10 (U = 2.5 eV on Fe)", "starting_structure": "a calculated one, made by putting other elements into a structure from the Materials Project or the Crystallography Open Database and relaxing it with the learned potential PET-OMat"}, "ground_state": {"method": "r²SCAN+U+rVV10", "program": "our DFT code", "energy_above_hull_meV_per_atom": 104, "magnetic_order": "antiferromagnetic"}, "run_times": {"this_property": ["Our DFT code, r²SCAN+U+rVV10 single point with density of states (12 atoms, 48 k-points, 405-point k-mesh for the density of states, spin-polarised): 83 s on 16 vCPUs (Intel Xeon)."]}}